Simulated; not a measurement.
{"formula": "C13H16ClNOS", "space_group": "P-1", "property": "spin–orbit splittings at the band edges", "method": {"name": "r²SCAN with spin–orbit coupling", "program": "dft", "known_error": "In our tests on 11 semiconductors with no atom heavier than tellurium, r²SCAN's split-off energies were typically 5% under the measured ones (in Carrier and Wei, arXiv:cond-mat/0403409), while its gaps are usually too narrow, and its spin splittings have had only one test against measurement (Sakano et al., arXiv:1205.3005)."}, "notes": ["The bands, and so the gap, were made self-consistent with spin–orbit coupling, with no atom moved.", "The crystal has an inversion, which with time reversal keeps every level twofold, so no band's spins are split.", "Coordinates of k are in the reciprocal axes of the conventional cell.", "The remaining notes are on the crystal's structure and ground state.", "In a crystal of molecules, the gap in r²SCAN+rVV10 was typically 35 to 45% narrower than by G₀W₀ in our tests."], "values": {"r²SCAN_gap_without_the_coupling_eV": 3.49, "r²SCAN_gap_with_the_coupling_eV": 3.49, "valence_top_at": "near k = (0.33, 0.14, 0.47)", "conduction_bottom_at": "zone-boundary point k = (0.5, 0, 0.5)", "valence_spin_splitting_meV": 0, "valence_spin_splitting_coefficient_α_eV_Å": 0, "conduction_spin_splitting_meV": 0, "conduction_spin_splitting_coefficient_α_eV_Å": 0}, "structure": {"cell": {"a": 6.824, "b": 9.069, "c": 10.918, "alpha": 74.43, "beta": 75.54, "gamma": 88.06}, "sites": [["C", "2i", 0.0058, 0.1287, 0.1327], ["C", "2i", 0.0358, 0.7311, 0.945], ["C", "2i", 0.0858, 0.3285, 0.9289], ["C", "2i", 0.1693, 0.0473, 0.0835], ["C", "2i", 0.2289, 0.1021, 0.4019], ["C", "2i", 0.251, 0.2482, 0.8798], ["C", "2i", 0.2897, 0.5445, 0.6059], ["C", "2i", 0.2913, 0.1074, 0.9579], ["C", "2i", 0.3816, 0.3042, 0.742], ["C", "2i", 0.3767, 0.4972, 0.1714], ["C", "2i", 0.4374, 0.1435, 0.3061], ["C", "2i", 0.469, 0.7181, 0.6798], ["C", "2i", 0.496, 0.5674, 0.7363], ["H", "2i", 0.0503, 0.437, 0.8686], ["H", "2i", 0.0886, 0.9182, 0.7689], ["H", "2i", 0.1254, 0.1952, 0.381], ["H", "2i", 0.143, 0.1374, 0.5749], ["H", "2i", 0.1647, 0.668, 0.908], ["H", "2i", 0.1681, -0.0009, 0.3882], ["H", "2i", 0.1933, 0.4849, 0.5679], ["H", "2i", 0.1979, 0.9363, 0.1437], ["H", "2i", 0.3198, 0.2608, 0.6748], ["H", "2i", 0.253, 0.5601, 0.2175], ["H", "2i", 0.312, 0.4054, 0.1449], ["H", "2i", 0.418, 0.0438, 0.9186], ["H", "2i", 0.4212, 0.1627, 0.2058], ["H", "2i", 0.4647, 0.9534, 0.6745], ["H", "2i", 0.4642, 0.5771, 0.0819], ["H", "2i", 0.5372, 0.2667, 0.735], ["O", "2i", 0.2463, 0.0756, 0.5329], ["N", "2i", 0.3905, 0.4718, 0.6927], ["S", "2i", 0.3174, 0.7354, 0.5719], ["Cl", "2i", 0.0689, 0.7139, 0.368]], "relaxed_in": "r²SCAN+rVV10", "starting_structure": "a measured one from the Crystallography Open Database"}, "ground_state": {"method": "r²SCAN+rVV10", "program": "dft", "energy_above_hull_meV_per_atom": 170, "magnetic_order": "none"}, "notes_on_the_results": {"notes": ["Without the coupling, neither edge is a threefold level that lies clear of the other bands, so no split-off energy is given.", "The remaining notes are on the crystal's structure and ground state.", "Its volume ends 6% smaller than in the measured structure from which it began. The calculation leaves out thermal and zero-point expansion."]}, "run_times": {"this_property": ["r²SCAN single point, 2 runs (66 atoms): 17 s (16 k-points) and 35 s (60 k-points) on 16 vCPUs (Intel Xeon).", "r²SCAN single point with band energies, 2 runs (66 atoms, 16 k-points): 12 s (bands at 9 k-points) and 29 s (bands at 82 k-points) on 16 vCPUs (Intel Xeon).", "r²SCAN+SOC single point with band energies (66 atoms, 16 k-points, with a search for the band edges over many further k-points): 47 s on 16 vCPUs (Intel Xeon).", "Together these used 37 vCPU-minutes."]}}